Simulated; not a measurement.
{"formula": "In3GaSn3", "space_group": "P-1", "property": "electric field gradients and quadrupole couplings", "method": {"name": "r²SCAN", "program": "dft", "known_error": "In our tests on 74 crystals, 83 quadrupole couplings of various elements lay typically 10% from the measured ones, and within 25% four times in five, though small ones can be far off."}, "notes": ["The gradients are for atoms at rest. Vzz is the tensor's principal value of largest size. A coupling is the size of eQVzz/h, for the isotope's tabulated quadrupole moment Q (Stone, IAEA, INDC(NDS)-0833, 2021). A site's number counts its element's sites in the structure's order.", "Spin–orbit coupling is left out, which can move the gradients at and beside In and Sn. In our tests it moved some heavy elements' by next to nothing, and Bi's in Bi₂Se₃ by over half.", "The remaining notes are on the crystal's structure and ground state.", "r²SCAN puts grey tin, the reference for Sn, about 0.1 eV per atom too far below white tin, the metal (against the real difference in Mehl et al., arXiv:2010.07168). So a metal's formation energy can be about 0.1 eV too high for each Sn atom, as our fit to measured intermetallics also finds, with a wide scatter. That changes its energy above the hull only where elemental Sn is a competing phase."], "caution": "The crystal's structure or ground state is in some doubt; see the notes after the results.", "values": {"sites": {"In1": {"Vzz_1e21_V_per_m2": -5.9, "asymmetry": 0.54, "isotope": "115In", "quadrupole_coupling_size_MHz": 110, "highest_NQR_line_MHz": 17.9}, "In2": {"Vzz_1e21_V_per_m2": -3.18, "asymmetry": 0.24, "isotope": "115In", "quadrupole_coupling_size_MHz": 59.4, "highest_NQR_line_MHz": 9.85}, "In3": {"Vzz_1e21_V_per_m2": -5.48, "asymmetry": 0.69, "isotope": "115In", "quadrupole_coupling_size_MHz": 102, "highest_NQR_line_MHz": 16.4}, "Ga": {"Vzz_1e21_V_per_m2": -4.14, "asymmetry": 0.34, "Vzz_axis": "along its bonds to In and Sn", "isotope": "69Ga", "quadrupole_coupling_size_MHz": 17.1, "highest_NQR_line_MHz": 8.73}, "Sn1": {"Vzz_1e21_V_per_m2": -5.67, "asymmetry": 0.21}, "Sn2": {"Vzz_1e21_V_per_m2": -10.3, "asymmetry": 0.27}, "Sn3": {"Vzz_1e21_V_per_m2": -9.26, "asymmetry": 0.28}}}, "structure": {"cell": {"a": 6.694, "b": 6.954, "c": 8.802, "alpha": 91.87, "beta": 64.51, "gamma": 80.79}, "sites": [["In", "2i", -0.0084, 0.0043, 0.2322], ["In", "2i", 0.1373, 0.5765, 0.3242], ["In", "2i", 0.4526, 0.7177, 0.4542], ["Ga", "2i", 0.2908, 0.1443, 0.8929], ["Sn", "2i", 0.1455, 0.5696, 0.833], ["Sn", "2i", 0.2849, 0.1323, 0.3823], ["Sn", "2i", 0.4361, 0.7262, 0.9675]], "relaxed_in": "r²SCAN", "starting_structure": "a calculated one from the Alexandria database"}, "ground_state": {"method": "r²SCAN", "program": "dft", "energy_above_hull_meV_per_atom": 75, "magnetic_order": "none"}, "notes_on_the_results": {"notes": ["By Löwdin's projections, Ga's p orbital along the axis of Vzz holds 0.70 electrons, and the two across it 0.60 each on average. These counts move charge from anions to cations, so they compare only between sites with like neighbours, and to about 0.03 electron. In our tests an imbalance of under 0.2 electron followed the gradient poorly.", "At In1, In2, In3, Sn1, Sn2 and Sn3, a coarser mesh of k-points may change the gradient by up to a quarter, or by 0.04 × 10²¹ V/m² where it is small.", "The remaining notes are on the crystal's structure and ground state.", "The crystal's relaxation moved far from the starting structure."]}, "run_times": {"this_property": ["r²SCAN single point with electric field gradients, 2 runs (14 atoms): 21 s (280 k-points) and 86 s (560 k-points) on 16 vCPUs.", "r²SCAN single point (14 atoms, 280 k-points): 38 s on 16 vCPUs (AMD EPYC).", "Together these used 39 vCPU-minutes."]}}